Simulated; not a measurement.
{"formula": "SrFeF5", "space_group": "Immm", "property": "Bader charges", "method": {"name": "r²SCAN+U (U = 2.5 eV on Fe), with Bader's analysis of the density", "program": "our DFT code", "known_error": "In our tests on over 100 crystals, our DFT code's and VASP's mean charges of an element differed by 0.01 e in the median, and by about 0.3 e at most, in perchlorates, where our DFT code's match a calculation with all the electrons."}, "notes": ["A Bader charge is not an oxidation state: in a salt it's usually smaller, and in an alloy it also counts how the atoms share the space.", "Our own script averages the atoms' charges, and gives any maximum of the density on a bond between two like atoms of a non-metal or metalloid to those atoms.", "The remaining notes are on the crystal's structure and ground state.", "In our tests on five chlorides and bromides, the gap in r²SCAN with a U was up to 1.5 eV too narrow. We have tested no fluoride, whose gap may be several eV too narrow.", "r²SCAN+U can choose the wrong magnetic order, or give one to a crystal that really has none."], "structure": {"cell": {"a": 3.977, "b": 6.771, "c": 8.512}, "sites": [["Sr", "2a", 0, 0, 0], ["Fe", "2c", 0.5, 0.5, 0], ["F", "2d", 0.5, 0, 0.5], ["F", "4h", 0, 0.2882, 0.5], ["F", "4i", 0, 0, 0.2782]], "relaxed_in": "r²SCAN+U (U = 2.5 eV on Fe)", "starting_structure": "a calculated one from the Open Quantum Materials Database"}, "values": {"mean_charges_e": {"Sr": 1.75, "Fe": 2.16, "F": -0.78}, "mean_basin_volumes_Å3": {"Sr": 17.7, "Fe": 7.2, "F": 17.1}}, "ground_state": {"method": "r²SCAN+U", "program": "our DFT code", "energy_above_hull_meV_per_atom": 45, "magnetic_order": "antiferromagnetic"}, "notes_on_the_results": {"notes": ["The basins leave out 4% of the cell, where the density is under 0.001 electrons per bohr³.", "The remaining notes are on the crystal's structure and ground state.", "The crystal's relaxation began in space group C2/m with 7 atoms in the primitive cell, and ended within 0.03 Å of the higher symmetry of space group Immm.", "The crystal lies 45 meV per atom above another structure of this formula, a measured one (COD 1525539) in space group P2_1/c."]}, "run_times": {"this_property": ["Our DFT code, r²SCAN+U single point with Bader charges (14 atoms, 225 k-points, spin-polarised): 47 s on 16 vCPUs (Intel Xeon)."]}}